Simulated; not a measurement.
{"formula": "Rb2SmPuTe4", "space_group": "P2/m", "property": "effective masses", "method": {"name": "r²SCAN+rVV10 without spin–orbit coupling or phonons, as the bare bands' conductivity masses, averaged over each edge's carriers at 300 K", "program": "Our DFT code and BoltzTraP2 26.3.1", "known_error": "We have no test on magnets or on bands as narrow as its electrons', whose masses depend strongly on the functional, and whose real carriers often hop as small polarons."}, "notes": ["A carrier's mass is the harmonic mean over directions.", "The distance to the next band is the least at one k-point, among the states within 0.1 eV of the edge.", "Real 4f levels, which are left out, can lie within the gap, and then take the place of a band edge.", "The moments are held in their order, which a real crystal may have lost at 300 K. Another order, even of nearly the same energy, can halve or double a heavy mass.", "Values are capped at 50 mₑ. A heavier mass is only rough, and the interpolation's noise can make it far too light.", "In reality an actinide's 5f bands are much changed by spin–orbit coupling and by correlation, which are left out, so the figures for any edge that is made of them are only a rough guide.", "The remaining notes are on the crystal's structure and ground state.", "Sm is calculated as trivalent, with its 4f electrons held in the core, so their moment and levels are left out. Its PAW file is pslibrary's, regenerated with an added f projector that was set by agreement with VASP.", "Sm's empty 4f level may really lie below the conduction band, and narrow the gap.", "A partly filled 5f shell has several states in r²SCAN, and a calculation can end in one that is up to 0.1 eV per atom above the lowest, with another gap and another ranking of the magnetic orders.", "With moments on an open 5f shell, the gap in r²SCAN+rVV10 was typically one to two thirds of HSE06's in our tests, both without spin–orbit coupling, which may narrow them.", "With spin–orbit coupling a gap in r²SCAN+rVV10 is usually too narrow, so it needn't be nearer the real one than the gap without.", "The ground state's values with spin–orbit coupling are our DFT code's without it, plus the changes that VASP finds in r²SCAN, since our DFT code can't add it with our PAW files that hold 4f electrons in the core.", "r²SCAN+rVV10 can choose the wrong magnetic order, or give one to a crystal that really has none."], "caution": "Some of these results are doubtful; see the notes after them.", "values": {"electron_mass_mₑ": 12, "electron_masses_by_direction_mₑ": {"along b": 5.6, "at 2° from a": 14, "at 2° from the normal to the ab plane": "over 50"}, "electron_density_of_states_mass_mₑ": 14, "effective_density_of_conduction_states_at_300_K_per_cm3": 1.3e+21, "distance_to_the_next_conduction_band_of_its_spin_eV": 0.0, "hole_mass_mₑ": 0.96, "hole_masses_by_direction_mₑ": {"at 3° from a": 0.44, "along b": 1.4, "at 3° from the normal to the ab plane": 6.5}, "hole_density_of_states_mass_mₑ": 1.1, "effective_density_of_valence_states_at_300_K_per_cm3": 3e+19, "distance_to_the_next_valence_band_of_its_spin_eV": 0.05}, "structure": {"cell": {"a": 7.966, "b": 4.572, "c": 8.81, "beta": 107.46}, "sites": [["Rb", "1a", 0, 0, 0], ["Rb", "1e", 0.5, 0.5, 0], ["Sm", "1f", 0, 0.5, 0.5], ["Pu", "1g", 0.5, 0, 0.5], ["Te", "2m", 0.2336, 0, 0.7052], ["Te", "2n", 0.2638, 0.5, 0.2955]], "relaxed_in": "r²SCAN+rVV10", "starting_structure": "a calculated one from the Alexandria database"}, "ground_state": {"method": "r²SCAN+rVV10", "program": "our DFT code", "energy_above_hull_meV_per_atom": 0, "magnetic_order_without_4f_moments": "antiferromagnetic"}, "notes_on_the_results": {"notes": ["Electrons: 5.61 mₑ along b, 13.9 at 2° from a and 190 at 2° from the normal to the ab plane, with a harmonic mean of 11.7. Their density-of-states mass, with all bands and valleys, is 14.2 mₑ. At the edge's own wavevector, the next band of its spin lies 0.09 eV higher. Among the states within 0.1 eV of the edge, that vertical distance falls to zero.", "HSE06 puts a band edge in another valley, so the masses may differ from these.", "The gap of these bands, 0.81 eV, is well under HSE06's, 1.92, so their edges may be other states than the real ones, or have other shapes.", "The magnetic cell is twice as large as the crystal's primitive cell. That folds the bands, so the next band can be the same one, brought from another wavevector.", "The remaining notes are on the crystal's structure and ground state.", "The ground state's moments on plutonium are the spins alone, without the orbital moments that spin–orbit coupling brings. The real moments on plutonium, and their order, may be quite different, or they may vanish.", "The ground state's band edges weren't searched for again with spin–orbit coupling, so its gap with that may be too wide."]}, "run_times": {"this_property": ["Our DFT code, r²SCAN+rVV10 single point with band energies, 7 runs (16 atoms, 64 k-points, spin-polarised): from 1.8 min (bands at 100 k-points) to 18 min (bands at 214 k-points) on 16 vCPUs, summing to 41 min.", "BoltzTraP2, band interpolation and Boltzmann transport (16 atoms, 12 bands, 543 irreducible k-points): 15 s on 4 vCPUs (AMD EPYC).", "Together these used 11 vCPU-hours."]}}